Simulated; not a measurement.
{"formula": "Y3CuIn3Ge2", "space_group": "P-62m", "property": "orbital make-up of the electronic states", "method": {"name": "r²SCAN, with Löwdin's projections of the states", "program": "our DFT code", "known_error": "In our tests on 61 crystals, our DFT code and VASP agreed within 0.05 eV on a centre and 1 point on a share nine times in ten, but another choice of orbitals often changes a share by 10 to 60% of itself, and typically moves a centre by 0.1 eV, or by 0.3 for an early metal's d and 0.7 for a metal's p."}, "notes": ["Our DFT code projects the states on free atoms' orbitals, made orthogonal by Löwdin's method, and our own script averages over energy, so counts and shares are approximate.", "A shell's centre is the mean energy of the middle 80% of its filled states, over all its element's atoms, and its marks are the means around their 10% and 90% points. Its count includes its share of the bonds, so a formally empty shell has one too.", "Energies are from the Fermi level, and states are counted down to −12 eV, or −17 for Y 4d, In 5s, In 5p, Ge 4s and Ge 4p. A shell may have gaps between its marks, so its centre is a mean and needn't be a level. Weight in a distant band can pull a mark far out, and the centre too.", "Densities of states are of both spins, and are converged to about 5%, except beside narrow peaks and in dips. Those at the Fermi level are averaged over about 0.1 eV, so beside a steep edge they take in its tail.", "The rest of the states lies in shells that aren't named, such as most elements' outer s, or in no orbital, as between the atoms. Most metals' empty p shells aren't projected on, so their neighbours' counts and shares take in part of that weight.", "The d shell of Y is wide enough to take in part of the neighbours' states, so its weight in the filled states and at the Fermi level can be too high.", "These states are calculated without spin–orbit coupling, which would split In 5p."], "values": {"filled_shells": {"Y 4d": {"electrons_per_atom": 2.1, "centre_eV": -2.44, "lower_mark_eV": -7.2, "upper_mark_eV": -0.3}, "Cu 3d": {"electrons_per_atom": 9.7, "centre_eV": -3.55, "lower_mark_eV": -4.0, "upper_mark_eV": -2.9}, "In 5s": {"electrons_per_atom": 1.1, "centre_eV": -6.14, "lower_mark_eV": -9.4, "upper_mark_eV": -1.6}, "In 5p": {"electrons_per_atom": 2.2, "centre_eV": -3.42, "lower_mark_eV": -8.2, "upper_mark_eV": -0.8}, "Ge 4s": {"electrons_per_atom": 1.3, "centre_eV": -8.86, "lower_mark_eV": -10.1, "upper_mark_eV": -4.3}, "Ge 4p": {"electrons_per_atom": 3.0, "centre_eV": -2.88, "lower_mark_eV": -5.9, "upper_mark_eV": -1.2}}, "states_at_the_fermi_level_per_eV_per_atom": 0.41, "mean_states_per_eV_per_atom_in_ranges_from_the_fermi_level": {"−1.5 to 0 eV": 0.37, "−0.3 to 0 eV": 0.49, "0 to 0.3 eV": 0.39, "0 to 1.5 eV": 0.52}, "shares_at_the_fermi_level_percent": {"Y 4d": 55, "In 5p": 17, "Ge 4p": 14, "In 5s": 5, "Cu 3d": 4, "Ge 4s": 1, "the rest": 5}, "states_at_the_fermi_level_per_eV_per_atom_of_its_element": {"Y 4d": 0.67, "Cu 3d": 0.14, "In 5s": 0.059, "In 5p": 0.21, "Ge 4s": 0.022, "Ge 4p": 0.26}}, "structure": {"cell": {"a": 7.367, "c": 4.212}, "sites": [["Y", "3f", 0.4016, 0, 0], ["Cu", "1a", 0, 0, 0], ["In", "3g", 0.7584, 0, 0.5], ["Ge", "2d", "1/3", "2/3", 0.5]], "relaxed_in": "r²SCAN", "starting_structure": "a calculated one from the Alexandria database"}, "ground_state": {"method": "r²SCAN", "program": "our DFT code", "energy_above_hull_meV_per_atom": 47, "magnetic_order": "none"}, "notes_on_the_results": {"notes": ["Within 1.5 eV of the Fermi level the density of states, per eV and atom and averaged over about 0.1 eV, is highest (0.75) at +1.15 eV. Within 1.5 eV of the Fermi level it is lowest (0.25) at −1.05 eV."]}, "run_times": {"this_property": ["Our DFT code, r²SCAN single point with density of states (9 atoms, 324 k-points, 1,936-point k-mesh for the density of states): 28 s on 16 vCPUs (AMD EPYC)."]}}